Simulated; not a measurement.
{"material": "amorphous Ga₇Te₇₈Se₁₅", "nominal_atomic_percent": {"Ga": 7.0, "Se": 15.0, "Te": 78.0}, "how_its_cells_were_made": "A learned potential (a NEP) cooled 6 melts of about 100 atoms (starting temperature 1200 K) at 0.7 K/ps, under 0.3 GPa, and another, PET-MAD, annealed them. VASP, in r²SCAN+rVV10 without spin, then relaxed each glass's atoms and volume at 0 K. The melts were cooled under a load, which was chosen to bring six trial glasses near their measured densities. So fast a quench leaves more disorder than a real glass has, and the composition may really crystallise or unmix.", "cell": "Number 5 of 6. One cell's values scatter about the glass's.", "atoms_in_the_cell": {"Ga": 6, "Se": 15, "Te": 77}, "structure": {"method": "A learned potential's quench, last relaxed in r²SCAN+rVV10 by our DFT code.", "cubic_cell_side_angstrom": 15.129, "positions_angstrom": {"Ga": [[13.44, 7.55, 4.58], [1.87, 10.63, 6.67], [13.81, 9.43, 7.64], [14.71, 11.09, 4.5], [2.6, 13.71, 8.47], [4.35, 10.18, 8.52]], "Se": [[2.22, 9.09, 8.43], [5.54, 8.53, 7.2], [14.92, 13.25, 3.5], [14.7, 11.53, 6.9], [11.39, 9.84, 7.68], [8.44, 4.31, 3.76], [11.67, 3.99, 1.38], [11.27, 6.51, 4.03], [14.3, 9.29, 10.0], [1.86, 10.31, 4.28], [3.8, 12.15, 7.01], [14.28, 11.9, 13.17], [14.31, 7.29, 6.78], [12.93, 9.76, 3.73], [5.23, 11.28, 10.44]], "Te": [[2.37, 5.38, 8.25], [8.51, 7.59, 12.96], [10.2, 13.44, 7.18], [15.02, 6.09, 3.07], [1.15, 12.58, 10.34], [7.15, 12.74, 0.43], [7.98, 2.92, 7.46], [2.91, 3.32, 12.03], [4.97, 9.89, 1.13], [5.96, 4.81, 7.09], [14.21, 14.24, 9.62], [9.81, 4.53, 5.89], [12.43, 11.68, 14.96], [11.2, 13.87, 13.58], [8.86, 7.04, 9.39], [2.23, 6.63, 11.66], [7.42, 3.5, 11.24], [2.12, 7.01, 14.45], [8.0, 8.98, 7.57], [14.63, 9.63, 1.11], [14.78, 4.07, 13.96], [1.41, 1.66, 0.92], [0.5, 3.18, 9.79], [13.03, 3.32, 3.45], [7.84, 12.84, 8.35], [4.2, 2.32, 6.08], [9.46, 10.2, 2.08], [8.22, 4.18, 0.25], [10.52, 0.75, 10.76], [4.77, 14.4, 13.55], [10.08, 9.83, 13.79], [11.42, 6.73, 8.24], [6.06, 3.74, 13.69], [12.53, 2.59, 14.52], [10.48, 0.29, 0.69], [14.27, 1.25, 11.4], [7.82, 0.29, 15.09], [0.2, 14.57, 14.85], [11.33, 12.3, 10.74], [4.96, 7.03, 10.96], [4.48, 0.1, 9.47], [5.4, 12.9, 2.52], [4.47, 4.05, 9.56], [11.77, 9.46, 10.25], [6.93, 0.68, 5.89], [0.84, 15.03, 7.04], [5.37, 9.41, 12.3], [1.78, 12.69, 0.95], [2.94, 0.44, 11.73], [4.93, 7.31, 15.05], [0.65, 9.66, 13.64], [12.57, 13.98, 2.8], [1.79, 3.89, 5.9], [7.23, 1.04, 3.08], [10.85, 5.99, 12.59], [12.63, 8.09, 13.11], [4.57, 5.17, 3.76], [9.41, 12.33, 3.9], [11.57, 4.06, 9.17], [8.68, 11.61, 10.84], [2.96, 7.57, 3.82], [7.77, 0.77, 10.93], [4.17, 3.99, 1.27], [10.75, 0.91, 7.97], [0.76, 1.68, 3.63], [8.03, 6.94, 0.58], [9.65, 8.46, 4.39], [11.76, 0.97, 4.44], [13.77, 3.3, 7.68], [3.26, 12.12, 13.79], [2.74, 0.06, 4.94], [6.86, 12.21, 4.92], [13.59, 7.07, 0.86], [7.11, 6.62, 3.78], [14.1, 5.8, 11.9], [4.66, 1.38, 2.14], [5.23, 9.2, 3.86]]}}, "density": {"method": "The volume that VASP's r²SCAN+rVV10 gave after the learned potential's quench.", "known_error": "It was about 4% under the measured density in 32 chalcogenide glasses and films.", "g_per_cm3": 5.48}, "thermal_conductivity": {"method": "Calculated by the harmonic theory of Allen and Feldman, in r²SCAN+rVV10 without spin, by our plane-wave PAW DFT code. That relaxed the cell's atoms again at its volume, to 0.003 eV/Å, and found its force constants by perturbation theory, at 420 eV and Γ. They were interpolated to 4×4×4 wavevectors, with the long-ranged forces of the Born charges. A mode's diffusivity sums its couplings to the others by the heat flux, and we gave that sum's delta function a Gaussian's standard deviation of 0.27 meV, which is four spacings of the lower half of the modes. The modes have Bose–Einstein statistics, and the structure is frozen at every temperature. Anharmonicity, the long free paths of sound waves, any electrons' heat and a film's interfaces are left out.", "known_error": "It usually reads low, and it failed its check on changes. For about 35 chalcogenide glasses and films at room temperature, it gave a median of about 0.75 of the measured value, and 0.6 to 1.15 for eight in ten. Most bulk selenides read about 0.7, as did Ge₂Sb₂Te₅, the best-measured film, while one laboratory's films and two Te-rich glasses mostly read high. It followed the changes among bulk Ge–Ga–Se glasses, but among like tellurides it did worse than assuming none. Other temperatures are unchecked, and many such glasses soften or crystallise below 600 K.", "at_300_k_w_per_m_k": 0.133, "along_x_y_and_z_at_300_k_w_per_m_k": [0.135, 0.14, 0.125], "by_temperature_w_per_m_k": {"100 K": 0.126, "150 K": 0.13, "200 K": 0.132, "250 K": 0.133, "300 K": 0.133, "400 K": 0.134, "500 K": 0.134, "600 K": 0.134}}, "dielectric_response": {"method": "Perturbation theory in r²SCAN+rVV10 by our DFT code, on one shifted k-point, with the ions' part from the harmonic modes at Γ. One soft mode can dominate that part in a cell.", "known_error": "These weren't checked against measurements, and defect levels in a quenched cell's gap can inflate them. In 99 chalcogenide cells the electronic constant was a median 6% above that of a method in VASP, and the static one 9%. In this cell, the program warned that the k-points may be too few for this response.", "electronic_dielectric_constant": 15.9, "static_dielectric_constant": 36.5, "mean_born_charges_e": {"Ga": 2.63, "Se": -1.94, "Te": 0.17}}, "run_times": ["r²SCAN+rVV10 relaxation, perturbation theory with a field and Allen–Feldman sums in our DFT code (98 atoms): 5,280 s on 16 vCPUs (AMD EPYC)."]}